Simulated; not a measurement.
{"material": "MoTe₂ on Sb₂Te₃", "family": "stacked monolayers of unlike semiconductors", "design": {"first": "Sb2Te3", "second": "MoTe2"}, "what": "The band offsets of one monolayer on another. The barrier for an electron is the second sheet's conduction edge less the first's, and for a hole the first's valence edge less the second's. Where a sheet's two faces are of different elements, the one named last faces the other sheet. A polar sheet's free structure may be given either way up. No sheet's stability was tested. Structures are Cartesian, in Å.", "method": "Each free sheet is relaxed in r²SCAN+rVV10 within its structure type, after a rough relaxation in PBEsol. Its band edges against the vacuum are HSE06's, with r²SCAN's shift by spin–orbit coupling. A slightly strained common cell, relaxed in r²SCAN+rVV10, adds the dipole that joining makes. It stands for a twisted or incommensurate stack, on which the spacing and binding depend. The sheets' mixing of states and screening of each other are left out, as are excitons, and an alloy is one ordered cell. All is in VASP, without spin polarisation.", "check_against_measurements": {"summary": "No barrier for electrons was scored against a measurement in this family. Five between dichalcogenides of Mo, W or Pt were missed by 0.07 eV on average (Baranowski 2017, Li 2021, Catanzaro 2023, Zhao 2024, Zhang 2025). The one that was found for another sheet, from MoS₂ into BN, is converted from two measurements for holes that disagree (Xing 2020, Huberich 2026), and the calculation is 1.3 eV under their mean. The barrier for holes failed its check, mostly through doubtful measurements that it missed by up to 2.8 eV, as from WSe₂ into SnS₂ (Zribi 2019). It was 0.4 to 0.5 eV too small into BN from three dichalcogenides (Ulstrup 2019, Sushko 2020, Magorrian 2022), and 0.4 too large from MoSe₂ into PbI₂ (Xiao 2020). From WS₂ into GaS it is 0.97 eV, against 0.58 for stoichiometric GaS and 0.92 for a sulphur-poor film (Lu 2021). The least change below is a guess from those misses. No binding energy was checked.", "properties": {"barrier for electrons": {"bar": "unchecked", "least_change_taken_as_resolved": "0.6 eV"}}, "failed": {"barrier for holes": "an error in a change of 1.12 eV, against a bar of 0.35 and 1.07 for predicting no change, mostly through three doubtful measurements among nine"}}, "caution": "Some of these results are doubtful; see the notes after them.", "first": {"name": "Sb2Te3", "formula": "Sb2Te3", "structure_type": "five planes, like Bi₂Te₃", "edges_against_the_facing_vacuum_eV": {"r2SCAN": {"valence": -5.108, "conduction": -4.169}, "HSE06": {"valence": -5.252, "conduction": -4.156}, "HSE06_with_spin_orbit_shift": {"valence": -5.186, "conduction": -4.468}}, "edges_in_this_cell's_zone": ["0.35 Å⁻¹ from Γ", "Γ"], "gap_eV": 0.718, "least_direct_gap_eV": 0.953, "vacuum_rise_from_far_to_facing_side_eV": 0.0, "before_relaxing": {"symbols": ["Te", "Sb", "Te", "Sb", "Te"], "cell": [[4.245, 0.0, 0.0], [-2.1225, 3.676278, 0.0], [0.0, 0.0, 19.66]], "positions": [[0.0, 0.0, 7.0], [0.0, 2.450852, 8.415], [2.1225, 1.225426, 9.83], [0.0, 0.0, 11.245], [0.0, 2.450852, 12.66]]}, "relaxed": {"symbols": ["Te", "Sb", "Te", "Sb", "Te"], "cell": [[4.262789, 0.0, 0.0], [-2.131394, 3.691684, 0.0], [0.0, 0.0, 21.381159]], "positions": [[0.0, 0.0, 7.0], [0.0, 2.461122, 8.701821], [2.131394, 1.230561, 10.690579], [-0.0, 0.0, 12.679337], [0.0, 2.461122, 14.381159]]}}, "second": {"name": "MoTe2", "formula": "MoTe2", "structure_type": "trigonal prisms, like MoS₂", "edges_against_the_facing_vacuum_eV": {"r2SCAN": {"valence": -5.036, "conduction": -3.867}, "HSE06": {"valence": -5.216, "conduction": -3.713}, "HSE06_with_spin_orbit_shift": {"valence": -5.084, "conduction": -3.716}}, "edges_in_this_cell's_zone": ["K", "K"], "gap_eV": 1.367, "least_direct_gap_eV": 1.367, "vacuum_rise_from_far_to_facing_side_eV": 0.0, "before_relaxing": {"symbols": ["Te", "Mo", "Te"], "cell": [[3.5894, 0.0, 0.0], [-1.7947, 3.108512, 0.0], [0.0, 0.0, 17.58497]], "positions": [[0.0, 2.072341, 7.0], [0.0, 0.0, 8.792485], [0.0, 2.072341, 10.58497]]}, "relaxed": {"symbols": ["Te", "Mo", "Te"], "cell": [[3.542262, 0.0, 0.0], [-1.771131, 3.067689, 0.0], [0.0, 0.0, 17.591053]], "positions": [[-0.0, 2.045126, 7.0], [-0.0, 0.0, 8.795526], [-0.0, 2.045126, 10.591053]]}}, "alignment": "type II, with electrons in Sb₂Te₃ and holes in MoTe₂, 0.64 eV apart", "barriers_from_first_into_second_eV": {"electron": 0.726, "hole": -0.076}, "stack": {"principal_strains": [[-0.02, -0.02], [0.0213, 0.0213]], "spacing_A": 3.679, "rigid_binding_meV_per_A2": 16.41, "rise_of_second_sheet_by_the_dipole_eV": -0.026, "before_relaxing": {"symbols": ["Te", "Sb", "Te", "Sb", "Te", "Te", "Sb", "Te", "Sb", "Te", "Te", "Sb", "Te", "Sb", "Te", "Te", "Mo", "Te", "Te", "Mo", "Te", "Te", "Mo", "Te", "Te", "Mo", "Te"], "cell": [[7.235489, 0.0, 0.0], [-3.617745, 6.266117, 0.0], [0.0, 0.0, 28.554212]], "positions": [[-0.0, 4.177411, 7.0], [2.411829, 4.177412, 8.701821], [1.205914, 2.088706, 10.690579], [-0.0, 4.177411, 12.679337], [2.411829, 4.177412, 14.381159], [0.0, 0.0, 7.0], [2.411829, 0.0, 8.701821], [-2.41183, 4.177412, 10.690579], [0.0, 0.0, 12.679337], [2.411829, 0.0, 14.381159], [3.617744, 2.088706, 7.0], [-1.205916, 2.088706, 8.701821], [4.823659, 1e-06, 10.690579], [3.617744, 2.088706, 12.679337], [-1.205916, 2.088706, 14.381159], [0.31, 2.258706, 21.554212], [-1.498873, 3.303058, 19.758686], [0.31, 2.258706, 17.963159], [3.927744, 2.258706, 21.554212], [2.118872, 3.303058, 19.758686], [3.927744, 2.258706, 17.963159], [-1.498873, 5.391764, 21.554212], [0.31, 0.17, 19.758686], [-1.498873, 5.391764, 17.963159], [2.118872, 5.391764, 21.554212], [3.927745, 0.17, 19.758686], [2.118872, 5.391764, 17.963159]]}, "relaxed": {"symbols": ["Te", "Sb", "Te", "Sb", "Te", "Te", "Sb", "Te", "Sb", "Te", "Te", "Sb", "Te", "Sb", "Te", "Te", "Mo", "Te", "Te", "Mo", "Te", "Te", "Mo", "Te", "Te", "Mo", "Te"], "cell": [[7.235489, 0.0, 0.0], [-3.617745, 6.266117, 0.0], [0.0, 0.0, 28.730259]], "positions": [[-0.000759, 4.178315, 7.001442], [2.412542, 4.178531, 8.735205], [1.200103, 2.087893, 10.75523], [0.001974, 4.173586, 12.76755], [2.418321, 4.153689, 14.512612], [0.000499, -0.000682, 7.003946], [2.412281, -0.002687, 8.73569], [-2.409187, 4.184468, 10.749389], [-0.001903, 0.002958, 12.764537], [2.423514, 0.024276, 14.501979], [3.618531, 2.088696, 7.0], [6.02804, 2.08958, 8.734212], [4.827315, -0.005988, 10.75124], [3.617679, 2.08952, 12.773775], [6.012007, 2.088966, 14.518382], [0.316044, 2.260739, 21.73003], [-1.498234, 3.289064, 19.960165], [0.323441, 2.259967, 18.186312], [3.925078, 2.258968, 21.730259], [2.123292, 3.309529, 19.95711], [3.923341, 2.257597, 18.176204], [-1.500272, 5.385391, 21.728486], [0.310901, 0.173532, 19.962748], [-1.504743, 5.374576, 18.203579], [2.116826, 5.396416, 21.728926], [3.921635, 0.17377, 19.960517], [2.114658, 5.407915, 18.193237]]}}, "notes_on_the_results": {"warnings": ["One barrier is too near zero for this method to settle the type of alignment."]}, "run_times": ["r²SCAN+rVV10 relaxation of a free sheet in VASP, on 8×8 k-points (5 atoms): 645 s on 16 vCPUs (Intel Xeon).", "r²SCAN and HSE06 bands of a free sheet in VASP, on 12×12 k-points (5 atoms): 214 s on 16 vCPUs (Intel Xeon).", "r²SCAN bands of a free sheet with spin–orbit coupling in VASP, on 24×24 k-points (5 atoms): 425 s on 16 vCPUs (AMD EPYC).", "r²SCAN+rVV10 relaxation of a free sheet in VASP, on 9×9 k-points (3 atoms): 271 s on 16 vCPUs (Intel Xeon).", "r²SCAN and HSE06 bands of a free sheet in VASP, on 18×18 k-points (3 atoms): 262 s on 16 vCPUs (Intel Xeon).", "r²SCAN bands of a free sheet with spin–orbit coupling in VASP, on 36×36 k-points (3 atoms): 440 s on 16 vCPUs (Intel Xeon).", "r²SCAN+rVV10 search for the stack's spacing in VASP, on 3×3 k-points (27 atoms): 758 s on 16 vCPUs (AMD EPYC).", "r²SCAN+rVV10 relaxation of the stack in VASP, on 3×3 k-points (27 atoms): 1,120 s on 16 vCPUs (AMD EPYC).", "r²SCAN+rVV10 energy and dipole of the stack in VASP, on 3×3 k-points (27 atoms): 285 s on 16 vCPUs (Intel Xeon).", "r²SCAN+rVV10 energy and dipole of the stack's lower sheet in VASP, on 3×3 k-points (15 atoms): 160 s on 16 vCPUs (AMD EPYC).", "r²SCAN+rVV10 energy and dipole of the stack's upper sheet in VASP, on 3×3 k-points (12 atoms): 179 s on 16 vCPUs (Intel Xeon)."]}